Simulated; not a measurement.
{"formula": "Mn2Pd9Au", "space_group": "P4/mmm", "property": "altermagnetism and spin splitting", "method": {"name": "r²SCAN", "program": "dft", "known_error": "Its classing of a given order agreed with a second analysis for all 137 antiferromagnets in our tests, so it is as sure as the calculated order and structure."}, "notes": ["The values leave out spin–orbit coupling.", "The remaining notes are on the crystal's structure and ground state.", "r²SCAN can give a metal moments that are too large, or that the real one lacks, and can choose the wrong order."], "values": {"is_altermagnet": false, "largest_spin_moment_within_a_sphere_μB": 4.18}, "structure": {"cell": {"a": 3.918, "c": 11.801}, "sites": [["Mn", "2g", 0, 0, 0.335], ["Pd", "1c", 0.5, 0.5, 0], ["Pd", "2e", 0, 0.5, 0.5], ["Pd", "2h", 0.5, 0.5, 0.3363], ["Pd", "4i", 0, 0.5, 0.1722], ["Au", "1a", 0, 0, 0]], "relaxed_in": "r²SCAN", "starting_structure": "a calculated one from the Alexandria database"}, "ground_state": {"method": "r²SCAN", "program": "dft", "energy_above_hull_meV_per_atom": 5, "magnetic_order": "antiferromagnetic"}, "notes_on_the_results": {"notes": ["In the calculated order, spins are parallel out to 7.84 Å, and opposed in all of the Mn–Mn pairs at 7.91 Å and in none at 8.76 Å. The real crystal's pattern can be another.", "It isn't an altermagnet, since a translation takes one spin's atoms to the other's, which makes the two spins' bands the same at every k-point. None of the orders that were searched is one."]}}